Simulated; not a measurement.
{"material": "amorphous C₆₀Si₃₁H₉ at 2.423 g/cm³", "nominal_atomic_percent": {"C": 60.0, "H": 9.0, "Si": 31.0}, "how_its_cells_were_made": "Learned potentials (NEPs) cooled 6 melts of about 110 atoms (starting temperature 3800 to 4000 K) at 8.2 to 35 K/ps, at the stated density. Of several coolings of each, the amorphous one of lowest energy was annealed by the learned potential PET-MAD. The amorphous ones were 4 from NEP89 and 2 from the NEP fitted to PBEsol. VASP, in r²SCAN+rVV10 without spin, then relaxed each glass's atoms at 0 K. Springs hindered gas molecules from forming while it was hot. The density is an input. So fast a quench leaves far more dangling bonds than a real film has, and the composition may really crystallise or unmix.", "cell": "Number 5 of 6. One cell's values scatter about the glass's.", "atoms_in_the_cell": {"C": 66, "H": 10, "Si": 34}, "structure": {"method": "A learned potential's quench, last relaxed in r²SCAN+rVV10 by our DFT code.", "cubic_cell_side_angstrom": 10.64, "positions_angstrom": {"C": [[2.23, 7.36, 6.97], [2.3, 4.46, 5.95], [3.57, 1.8, 4.52], [1.28, 0.9, 0.75], [5.61, 2.89, 7.32], [3.1, 5.03, 5.02], [10.56, 6.57, 6.41], [1.7, 7.19, 1.62], [6.25, 4.18, 7.45], [4.46, 0.54, 1.81], [2.65, 8.61, 7.7], [8.14, 10.03, 5.79], [10.3, 8.19, 4.11], [0.16, 9.41, 10.21], [1.33, 10.06, 0.34], [1.02, 7.45, 6.04], [5.43, 0.54, 8.25], [0.04, 5.34, 1.42], [8.54, 4.93, 7.16], [7.4, 2.06, 9.04], [8.31, 5.74, 6.04], [4.08, 0.22, 7.61], [6.74, 9.64, 2.25], [0.08, 1.77, 0.69], [3.91, 6.7, 0.22], [2.59, 9.71, 10.02], [6.52, 1.89, 6.61], [2.44, 4.56, 7.43], [1.26, 0.91, 8.01], [9.74, 4.78, 7.91], [9.07, 9.65, 2.33], [7.96, 8.88, 2.08], [7.59, 4.07, 7.74], [1.5, 1.35, 6.74], [10.27, 8.9, 2.74], [8.28, 9.35, 9.66], [7.28, 10.34, 9.56], [6.71, 6.89, 3.6], [8.23, 3.14, 8.67], [4.17, 2.97, 7.01], [8.54, 3.36, 2.49], [6.65, 1.31, 3.7], [0.54, 6.44, 2.34], [3.38, 3.29, 2.05], [9.14, 7.92, 4.98], [0.07, 5.74, 7.53], [6.12, 10.14, 8.8], [3.88, 9.31, 7.28], [9.61, 3.71, 8.91], [8.08, 8.9, 5.06], [5.38, 9.92, 4.75], [9.46, 9.8, 10.31], [10.06, 7.37, 2.81], [5.74, 4.29, 3.86], [0.85, 4.88, 0.44], [6.42, 7.26, 8.06], [6.26, 1.77, 8.12], [0.34, 1.88, 3.99], [1.98, 8.92, 8.88], [8.71, 0.46, 2.29], [0.64, 8.66, 9.14], [7.48, 1.11, 10.17], [9.28, 6.73, 5.74], [3.3, 3.66, 7.96], [7.17, 0.51, 2.45], [0.93, 8.21, 4.9]], "H": [[10.61, 8.21, 8.42], [9.18, 7.21, 8.28], [2.56, 3.96, 1.78], [4.24, 3.61, 6.14], [1.73, 3.57, 5.67], [0.24, 0.84, 8.4], [7.48, 2.38, 6.43], [9.48, 2.19, 6.43], [0.93, 5.93, 3.23], [8.97, 10.24, 6.47]], "Si": [[2.11, 6.21, 10.63], [6.58, 8.73, 3.94], [5.67, 5.94, 7.09], [4.61, 3.36, 0.56], [1.96, 1.05, 3.8], [4.12, 8.51, 10.33], [1.37, 8.98, 1.99], [1.72, 6.03, 8.26], [6.69, 0.49, 5.4], [8.18, 7.08, 2.37], [5.4, 5.57, 0.41], [0.08, 1.86, 5.7], [3.91, 3.64, 3.88], [2.19, 9.38, 4.18], [9.12, 0.79, 0.44], [7.95, 7.59, 8.96], [3.35, 1.45, 6.33], [8.92, 4.73, 1.45], [6.09, 1.49, 1.05], [4.86, 0.75, 3.66], [5.28, 8.57, 8.39], [0.43, 3.31, 10.12], [2.87, 2.92, 9.62], [9.78, 2.0, 2.63], [6.85, 3.02, 3.05], [3.61, 7.17, 2.06], [7.63, 6.08, 0.15], [2.83, 0.66, 9.01], [6.68, 5.66, 5.02], [3.76, 6.58, 5.96], [4.95, 9.38, 1.61], [5.44, 5.81, 2.74], [2.83, 1.47, 1.71], [4.08, 8.86, 5.45]]}}, "density": {"method": "It's an input.", "g_per_cm3": 2.42}, "pressure": {"method": "The static pressure at that density, in r²SCAN+rVV10 by our DFT code.", "known_error": "It was within 1.5 GPa of VASP's in 19 films. It depends on the quench, and isn't a prediction of a deposited film's stress.", "gpa": 0.6}, "thermal_conductivity": {"method": "Calculated by the harmonic theory of Allen and Feldman, in r²SCAN+rVV10 without spin, by our plane-wave PAW DFT code. That relaxed the cell's atoms again at its volume, to 0.003 eV/Å, and found its force constants by perturbation theory, at 500 eV and the k-point (¼, ¼, ¼). They were interpolated to 4×4×4 wavevectors. The long-ranged forces of the Born charges are left out in this cell, where the filled and empty levels at that k-point, which may be a defect's, lie within 0.5 eV, and the levels there are smeared by 0.05 eV. A mode's diffusivity sums its couplings to the others by the heat flux, and we gave that sum's delta function a Gaussian's standard deviation of 1.8 meV, which is four spacings of the lower half of the modes. The modes have Bose–Einstein statistics, and the structure is frozen at every temperature. Anharmonicity, the long free paths of sound waves, any electrons' heat and a film's interfaces are left out.", "known_error": "It failed its check, and can read far too low. For 17 films of silicon nitride, silicon and carbon at room temperature, it gave a median 0.7 of the measured value, and 0.4 to 1.0 for eight in ten. It told them apart no better than one constant does. Hydrogenated silicon came out at a third of the measured value, and a bulk diamond-like carbon at under a tenth. Three carbon films read 0.8 to 1.5 at room temperature, and 0.4 to 0.9 at 100 K.", "cautions": ["Some of these results are doubtful; see the notes after them."], "at_300_k_w_per_m_k": 0.999, "along_x_y_and_z_at_300_k_w_per_m_k": [1.14, 1.05, 0.806], "by_temperature_w_per_m_k": {"100 K": 0.414, "150 K": 0.639, "200 K": 0.802, "250 K": 0.917, "300 K": 0.999, "400 K": 1.1, "500 K": 1.16, "600 K": 1.2}, "notes_on_the_results": {"cautions": ["In this cell, halving or doubling the Gaussian changes the value at 100 K by 17%."]}}, "run_times": ["r²SCAN+rVV10 relaxation, perturbation theory and Allen–Feldman sums in our DFT code (110 atoms): 549 s on 16 vCPUs (AMD EPYC)."]}